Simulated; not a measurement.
{"film": "W", "face": "W(110)", "precursor": "WF6", "co_reactants": ["CH3CH2OH"], "about": "A calculated cycle of thermal atomic layer deposition (ALD), in growth on one face of the film itself, so it says nothing of nucleation on another material. Its values are calculated, and use a measurement only where they say so. The precursor and the process may never have been tried, and volatility wasn't calculated. * marks an adsorbed species, (g) a gas and (s) a solid. Formulas show which atoms are joined, and no multiple bonds.", "caveat": "In rev-vdW-DF2's tests of this slab with Cl, CO and an adatom, a finer k-mesh than the energies' moved an energy of adsorption by up to 0.04 eV (2.1%), a wider cell (where the site was the same) by 0.010 eV (0.5%), and more held layers by 0.02 eV (0.8%), where the percentages are of those energies' mean size.", "series": ["Thermal ALD on W(110) with CH3CH2OH, in which the metal's precursor changes", "Thermal ALD on W(110) from WF6, in which the co-reactant changes", "Thermal ALD from WF6 and CH3CH2OH, in which the film or its face changes"], "conditions": "WF6 at 10 Pa for 2 s, then CH3CH2OH at 100 Pa for 10 s, each followed by 5 s in vacuum.", "method": {"slab": "The slab was cut from the crystal at rev-vdW-DF2's lattice (a = 3.172 Å), and is 6.7 Å thick, with its lowest 50% of atoms held.", "dft": "Plane-wave PAW DFT in our DFT code. Each adsorbed fragment and each step was calculated alone on a slab about 11 to 14 Å wide. Learned potentials proposed poses and paths, and rev-vdW-DF2 gave the structures and the adsorbates' harmonic vibrations. r²SCAN+rVV10, optB88-vdW and RPBE are single points on those. optB88-vdW is close kin to rev-vdW-DF2, so their agreement shows little. RPBE has no dispersion, and can leave a molecule unbound on those structures, which acts as a false barrier to its landing, so its kinetics means little for bulky precursors.", "network": "The steps were listed by rule: the loss of each ligand, the scissions of small fragments, chosen transfers of H and of ligands, and the ways to volatile products. A step outside that list may be faster. A metal complex or silane that any of our cycles doses is taken only in the pose in which it lands, even where a step makes it on the face. Some have a form that is lower by 0.2 to about 2 eV, so such a step can be far too slow. A larger ligand breaks down only by the one or two routes that a rough search with the learned potential PET-MAD found easiest, and takes H in one order. That choice matters: for one Ru precursor, adding other cycles' carbon fragments cut the growth 7 to 600 times, and the precursor's own deposition thousands of times.", "rates": "Harmonic transition-state theory, on the adsorbates' own modes less a saddle's lowest, with those under 50 cm⁻¹ raised to that, and ideal gases with their full entropy. There's no tunnelling, and equivalent paths count once. Diffusion and a molecule's landing in its adsorbed state are assumed to have no barrier. An atom joins or leaves a solid, with no barrier, as a bare adatom. On a flat face a lone one usually lies well above the solid, so the last ligand may leave more easily at a real step or island. A metal atom can also do so with one of the face's O, as at a kink, and in a further run with one halogen. Either can give etching, which may or may not be real. Where DFT's layers of a compound film's own elements, or of Al or Zn, gather into islands, atoms also pass straight between those and the solids, which can speed etching as well as growth, though a step's values are a lone adatom's. Other atoms first have to leave theirs.", "simulation": "Our own mean-field rate equations, with 15 sites a nm² and nothing fitted to measurements, ran from the clean face for up to 100 cycles. Residues can go on building up for thousands, so even a growth that isn't marked as still changing may later fall, or stop. By-products never return, one with a metal, Si or B but no C or H leaves no faster than its vapour pressure in that functional allows (where it isn't also a reactant, and the calculated solids and 100 Pa of O2 can make it up; RPBE's is often many powers of ten above the others', and can give false etching), and the face keeps its structure. In a cycle, residues stay on top and block the face, and a solid that their chemical potentials favour is only noted. The precursor was also run by itself, on the steps that all its cycles on this face share, and once more with its metal's carbides, nitrides, oxides and phosphides free to grow and one atomic layer of the film within reach. Any carbon of its own can also become graphite, with no barrier, in a third such run, and in no other. In those three its own O, and its N except on a nitride, are crowded as its other fragments are. No other solid has a surface of its own, so the model can miss the growth of an oxide that ends a real window. The cycles ended sooner only where they repeated exactly, or were very slow to integrate. Any others are marked as still changing if their deposit varied by over 5% plus 0.005 atoms a nm² in the last 30, unless they swing. A swing's mean can depend on the time steps. Bare foreign adatoms that are under 1e-20 a site name no solid, unless the face also holds islands of them, or bare carbon chains.", "crowding": "A fragment's binding weakens as in DFT's layers of it, or of one with the same two or more atoms other than H, and steeply beyond the densest, which a small cell can make too sharp for a large ligand. Any other, and NH3, is raised by the layer's spreading pressure times its van der Waals footprint, and if it's volatile by at most its binding. Any attraction in DFT's layers is left out, unless single atoms gather into islands. A gas with a calculated vapour pressure counts as volatile above 1e-4 Pa, a sharp switch that can itself start or stop the growth. Only this cycle's own layers lend their curves, so another cycle on this face may crowd the same fragment differently. A molecule that may lie on top of the layer takes almost no room, so one that evaporates slowly can pile up past a layer. A metal complex's saddle is raised as its reactants are, and any other by the mean of its two sides. There are no hydrogen bonds between unlike species, so NH3 and H2O are hindered too much. In 5678 of our rev-vdW-DF2 calculations of a fragment or a saddle in a layer of another, made after this rule was chosen, the mean rise was 0.52 eV, and 0.80 eV by this rule, whose mean error was 0.50 eV (77% of the rises' mean size). 40% of those layers were of O, CO, Cl or F, and 75% on pure metals. A full layer can jam, since a step's products need their whole size in it, which can give a false lack of growth. Growth can be very sensitive to those sizes: making one residue 7% smaller cut one cycle's a hundredfold, and giving fragments that differ only in H their own sizes, in place of one, moved some onsets by over 200 K, in several functionals alike. The model also assumes that H crowds only H, that bare metal atoms crowd only each other, that a co-reactant's own O, N, halogen, Si, B, Al or Zn species crowd only each other (but for O beside a halide or oxide precursor), and that all the rest crowd each other. In DFT's layers those groups do crowd each other. The assumption stands in for a real layer's defects and for reactions on top of it, so the groups' amounts can add up to more than a real face holds. One further run has a single group. Where a layer was calculated in two cells, and its lone fragment binds more strongly in the wider one than in the narrower, that gain is left out, as is any smaller repulsion."}, "checks_against_measurements": ["This model missed our pass mark against published processes (70% of each outcome right, and temperatures within 50 K, better than guessing their median and 75% in order). So did an earlier version, whose cases guided its changes. It ran at its own doses, on flat faces, and is fitted to no case, but wasn't built blind to any. Growth counted, self-limited or not, at any temperature that the paper tried, unless one foreign solid stayed favoured. The figures are rev-vdW-DF2's. Its new cases are too few for a pass. Of 6 processes that grew the metal, it grew it in 3, but all of those are just old cases with one more dose. In 6 that grew an oxide or a nitride, it grew no metal, but nothing else either. For 7 precursors, its temperatures of decomposition were a mean 219 K from the published ones (42% of the absolute temperature; +162 K with its sign), or 120 K (23%; +40 K) if their carbon can become graphite, against 85 K for guessing their median. Many of the published ones are only upper bounds, and one is disputed. On the old cases, which are no test of the changes, it grew the metal in 19 of the 24 that did (RPBE in 4, and rev-vdW-DF2 in 2 if every adsorbate crowds every other), and wrongly in 3 of the 11 that didn't. It was off by 78 K (16%; +58 K) in 18 lowest reported temperatures of growth, against 47 K for guessing, and by 267 K (50%; +255 K) in 8 of decomposition, or 126 K (24%; +37 K) with graphite, against 86 K. Temperatures outside 50 to 650 °C count as those ends, and without graphite 9 of the 15 precursors didn't decompose below 650 °C. Most of the processes that grew the metal burn the ligands of Ru, Rh or Ir, and none confirms the model's growth from a chloride, or of a silicide or an aluminide.", "The model also missed our pass mark on published processes for Co, Cu, Ni, Pt, W and four nitrides, with no silicide or aluminide among them. They were listed beforehand, but the model was then changed after runs on closely related cycles, and a few weren't calculated. In rev-vdW-DF2 it grew the metal in 13 of 15 that did (7 if every adsorbate crowds every other, and 4 in RPBE), though two of those were only a Cu precursor's own decomposition. The count stayed at 13 until more of nitrogen's steps were added, which made it 14, but that came after these results had been seen, so the gain is no test. It grew the metal in just 2 of 12 more that had been set aside as poorer tests. It grew a conducting nitride in 2 of 10 that did, and only from 450 °C. Of 28 that gave an oxide, another nitride or nothing, it wrongly grew the conductor in 11 (4 with that crowding), and nothing in 14. With O₂ or O₃ as the only co-reactant, all 12 processes of Co, Cu, Ni and W really gave oxides, but it gave the metal in 7. It was off by a mean 122 K (23% of the absolute temperature; +89 K with its sign) in 11 lowest reported temperatures of growth, most of all on the nitrides, against 79 K for guessing their median. In 11 temperatures of decomposition, many only bounds and none on Cu or Ni, it was off by 264 K (51%; +264 K), or 135 K (26%; +84 K) with graphite, against 66 K. Those figures count as 650 °C the 2 that didn't grow below that, and the 7 that didn't decompose (1 with graphite).", "Against the tabulated enthalpies of 26 whole reactions of 12 precursors (halides, carbonyls and RuO₄), for each molecule of precursor, the mean absolute error was 1.57 eV (47% of the mean size) in rev-vdW-DF2, 1.59 (47%) in r²SCAN+rVV10, 1.94 (57%) in optB88-vdW and 1.76 (52%) in RPBE. Every one was too far uphill in every method, so the methods' spread doesn't show this error. VASP repeated three of them in all but RPBE, and was a further 0.05 to 0.36 eV uphill (2% to 13% of the error). In rev-vdW-DF2, 93 differences between them of over 0.3 eV (5.1 on average) were 15% off, and 95% had the right sign. So rev-vdW-DF2 missed our pass mark (0.5 eV and 15%). For 3 that burn two precursors' ligands, the mean absolute error was 5.53 eV (8.9% of the mean size) in rev-vdW-DF2, 4.46 (7.1%) in r²SCAN+rVV10, 5.67 (9.1%) in optB88-vdW and 4.88 (7.8%) in RPBE. So rev-vdW-DF2 missed our pass mark (the same).", "Against 15 barriers of small molecules on Ru, Rh, Ir and NiAl, derived from measurements (three are those of functionals that match molecular beams, one of them RPBE), the mean absolute error was 0.41 eV (46% of the mean size) in rev-vdW-DF2, 0.50 (55%) in r²SCAN+rVV10, 0.35 (39%) in optB88-vdW and 0.16 (18%) in RPBE. On average rev-vdW-DF2 put the 7 from the gas 0.56 eV (77%) too low, the 5 splittings on the surface 0.29 eV (31%) too low and the 3 recombinations 0.28 eV (22%) too high. In rev-vdW-DF2, 29 differences between them of over 0.2 eV (0.87 on average) were 58% off, and 86% had the right sign. So rev-vdW-DF2 missed our pass mark (0.2 eV and 25%, with differences under 50% off and 85% right in sign). RPBE met it. Trends between faces are barely tested. No measured case had a halogen, a precursor or a large ligand, or was on Mo or a silicide.", "Against 9 binding energies of H, O and small molecules on Ru, Rh and Ir, derived from measurements, the mean absolute error was 0.33 eV (29% of the mean size) in rev-vdW-DF2, 0.49 (43%) in r²SCAN+rVV10, 0.33 (29%) in optB88-vdW and 0.29 (25%) in RPBE. In rev-vdW-DF2, all of them were too strong. RPBE's error is mostly that of NH₃ and two alkanes, which it binds too weakly or not at all. In rev-vdW-DF2, 7 differences between them of over 0.2 eV (0.61 on average) were 25% off, and 100% had the right sign. So rev-vdW-DF2 missed our pass mark (0.2 eV and 25%, with differences under 50% off and 85% right in sign). Trends between faces are barely tested. No measured case had a halogen, a precursor or a large ligand, or was on Mo or a compound."], "this_network": {"fragments": 58, "steps": {"with a saddle": 87, "with an estimated top": 4, "dropped, since a fragment of theirs falls apart by itself": 1}, "layers": 11}, "how_steps_are_given": "Each functional's list is the reaction energy and the barrier (electronic, in eV), and log10 of the rate constant per second at 200, 300 and 400 °C. All are for the bare face, and count from reactants that lie apart, so crowding changes them. A rate is the constant times each reactant's coverage, and a landing's is for one site at its dose's pressure. The bonds and the prefactor are rev-vdW-DF2's, and the prefactor goes with the electronic barrier at 300 °C. The lists of fastest steps rank only scissions, chosen transfers and desorption, and not additions or most other reverse steps, which may be faster.", "cycle": {"simulation": "rev-vdW-DF2's at 400 °C", "outcome": "no growth of W, with solid C favoured", "route": "A closed route for one unit of film, which doesn't run at any useful rate. It's pieced together from the commonest steps in any of that simulation's cycles, with a preference for taking up a co-reactant and for ordinary by-products.", "net": {"reaction": "WF6(g) + 3 CH3CH2OH(g) → W(s) + 3 CH3CHO(g) + 6 HF(g)", "electronic energy, and free energy at 200, 300 and 400 °C with each gas at 1 bar, in eV": {"rev-vdW-DF2": [5.4, 1.47, 0.74, 0.01], "r²SCAN+rVV10": [6.02, 2.08, 1.35, 0.62], "optB88-vdW": [5.76, 1.82, 1.09, 0.36], "RPBE": [4.8, 0.87, 0.14, -0.59]}, "agreement": "The functionals agree on the sign at 300 °C, where they differ by up to 1.21 eV, or 146% of its mean size.", "by_other_methods": {"about": "Enthalpy at 298 K, partly from measurement. The gases and the solid's free atoms are in each method, in Gaussians, with rev-vdW-DF2's vibrations. The atoms condense by their elements' measured enthalpies of sublimation (CRC Handbook, 2000), and a compound forms from its elements in rev-vdW-DF2. It has no spin–orbit coupling, whose lowering of a heavy atom would put deposition further downhill. No rate or simulation uses it. Against the tabulated enthalpies of 12 reductions of gaseous halides and oxides by H₂, the mean absolute error was 0.46 eV (20% of the mean size) in ωB97M-V, 0.55 (23%) in ωB97M(2) and 0.35 (15%) in CCSD(T). So ωB97M-V missed our pass mark (0.5 eV and 15%). On the 26 reactions by which the slabs' methods were checked, the mean absolute error was 0.72 eV (21% of the mean size) in ωB97M-V, 0.85 (25%) in ωB97M(2) and 0.32 (9.4%) in CCSD(T). On the 3 that burn ligands, the mean absolute error was 1.68 eV (2.7% of the mean size) in ωB97M-V, 1.68 (2.7%) in ωB97M(2) and 0.32 (2.1%) in CCSD(T) (on the 1 that gave a value). No scored case had Rh or Ir.", "enthalpy_at_25_°C_eV": {"CCSD(T)": 3.97, "ωB97M-V": 4.05, "ωB97M(2)": 4.43}}}, "doses": [{"dose": "WF6", "sum": "WF6(g) → W(s) + 6 F*", "steps": [{"step": "WF6(g) → WF6*", "rev-vdW-DF2": [-1.14, 0.0, 3.7, 3.6, 3.6], "r²SCAN+rVV10": [-1.62, 0.0, 3.7, 3.6, 3.6], "optB88-vdW": [-1.32, 0.0, 3.7, 3.6, 3.6], "RPBE": [-0.17, 0.0, 2.7, 2.5, 2.5]}, {"step": "WF6* → WF5* + F*", "rev-vdW-DF2": [-1.99, 0.0, 13.0, 13.1, 13.1], "r²SCAN+rVV10": [-2.14, 0.0, 13.0, 13.1, 13.1], "optB88-vdW": [-1.86, 0.0, 13.0, 13.1, 13.1], "RPBE": [-1.49, 0.0, 12.4, 12.1, 12.0], "bonds_at_the_saddle": "W–F 2.18 Å", "log10_prefactor": 13.1}, {"step": "WF5* → WF4* + F*", "rev-vdW-DF2": [-0.54, 0.29, 9.2, 9.8, 10.1], "r²SCAN+rVV10": [-0.55, 0.28, 9.3, 9.9, 10.2], "optB88-vdW": [-0.55, 0.28, 9.3, 9.9, 10.2], "RPBE": [-0.55, 8.5, 9.2, 9.6], "bonds_at_the_saddle": "W–F 2.09 Å", "log10_prefactor": 12.3}, {"step": "WF4* → WF3* + F*", "rev-vdW-DF2": [-0.26, 0.67, 5.8, 7.1, 7.9], "r²SCAN+rVV10": [-0.26, 0.74, 5.1, 6.5, 7.4], "optB88-vdW": [-0.24, 0.67, 5.8, 7.1, 7.9], "RPBE": [-0.27, 0.73, 5.3, 6.6, 7.5], "bonds_at_the_saddle": "W–F 2.48 Å", "log10_prefactor": 13.0}, {"step": "WF3* → WF2* + F*", "rev-vdW-DF2": [-0.03, 0.67, 6.2, 7.4, 8.3], "r²SCAN+rVV10": [-0.02, 0.72, 5.6, 6.9, 7.9], "optB88-vdW": [-0.03, 0.66, 6.3, 7.5, 8.4], "RPBE": [0.12, 0.59, 7.0, 8.1, 8.8], "bonds_at_the_saddle": "W–F 2.92 Å", "log10_prefactor": 13.3}, {"step": "WF2* → WF* + F*", "rev-vdW-DF2": [0.23, 0.71, 5.9, 7.2, 8.1], "r²SCAN+rVV10": [0.23, 0.79, 5.0, 6.5, 7.5], "optB88-vdW": [0.23, 0.71, 5.9, 7.2, 8.2], "RPBE": [0.08, 0.51, 8.1, 9.0, 9.7], "bonds_at_the_saddle": "W–F 2.59 Å", "log10_prefactor": 13.5}, {"step": "WF* → W* + F*", "rev-vdW-DF2": [0.62, 0.96, 2.4, 4.1, 5.4], "r²SCAN+rVV10": [0.65, 1.06, 1.3, 3.2, 4.6], "optB88-vdW": [0.61, 0.93, 2.6, 4.4, 5.6], "RPBE": [0.86, 1.13, 0.5, 2.6, 4.1], "bonds_at_the_saddle": "W–F 3.23 Å", "log10_prefactor": 12.5}, {"step": "W* → W(s)", "reaction_energy_eV": {"rev-vdW-DF2": -1.3, "r²SCAN+rVV10": -1.36, "optB88-vdW": -1.22, "RPBE": -1.2}}]}, {"dose": "CH3CH2OH", "sum": "3 CH3CH2OH(g) + 6 F* → 3 CH3CHO(g) + 6 HF(g)", "steps": [{"step": "CH3CH2OH(g) → CH3CH2OH*", "times": "3", "rev-vdW-DF2": [-0.97, 0.0, 5.1, 5.0, 5.0], "r²SCAN+rVV10": [-1.13, 0.0, 5.1, 5.0, 5.0], "optB88-vdW": [-1.01, 0.0, 5.1, 5.0, 5.0], "RPBE": [-0.27, 0.0, 4.0, 3.7, 3.5]}, {"step": "CH3CH2OH* + F* → CH3CH2O* + HF*", "times": "3", "rev-vdW-DF2": [0.09, 9.9, 10.4, 10.8], "r²SCAN+rVV10": [0.09, 0.39, 9.4, 10.0, 10.4], "optB88-vdW": [0.14, 0.38, 9.5, 10.1, 10.5], "RPBE": [0.19, 0.44, 8.9, 9.6, 10.1], "bonds_at_the_saddle": "O–H 2.40 Å, H–F 0.97 Å", "log10_prefactor": 13.5}, {"step": "CH3CH2O* → CH3CHO* + H*", "times": "3", "rev-vdW-DF2": [-0.3, 0.82, 5.7, 7.0, 7.9], "r²SCAN+rVV10": [-0.48, 0.8, 5.9, 7.1, 8.0], "optB88-vdW": [-0.16, 0.92, 4.6, 6.1, 7.1], "RPBE": [-0.2, 0.93, 4.6, 6.0, 7.0], "bonds_at_the_saddle": "C–H 1.55 Å", "log10_prefactor": 14.2}, {"step": "CH3CHO* → CH3CHO(g)", "times": "3", "rev-vdW-DF2": [2.22, 2.22, -5.3, -1.3, 1.5], "r²SCAN+rVV10": [2.58, 2.58, -9.2, -4.5, -1.2], "optB88-vdW": [2.15, 2.15, -4.6, -0.7, 2.0], "RPBE": [1.23, 1.23, 5.2, 7.4, 8.9], "log10_prefactor": 18.2}, {"step": "F* + H* → HF*", "times": "3", "rev-vdW-DF2": [1.61, 1.69, -4.2, -1.1, 1.1], "r²SCAN+rVV10": [1.81, 1.89, -6.3, -2.8, -0.4], "optB88-vdW": [1.64, 1.74, -4.6, -1.5, 0.8], "RPBE": [1.44, 1.58, -3.0, -0.1, 2.0], "bonds_at_the_saddle": "F–H 1.15 Å", "log10_prefactor": 13.8}, {"step": "HF* → HF(g)", "times": "6", "rev-vdW-DF2": [0.31, 0.31, 11.0, 11.5, 11.8], "r²SCAN+rVV10": [0.41, 0.41, 9.9, 10.6, 11.1], "optB88-vdW": [0.31, 0.31, 11.0, 11.5, 11.8], "RPBE": [0.04, 0.04, 13.0, 13.1, 13.1], "log10_prefactor": 14.2}]}]}, "competing_reactions": {"fastest_steps_of_each_reactant_and_ligand": {"WF6*": [{"step": "WF6* → WF5* + F*", "values": "as above"}, {"step": "WF6* + H* → WF5* + HF*", "note": "Its top isn't a converged saddle, but is held where a learned potential's was. In DFT further bonds parted beyond its top.", "rev-vdW-DF2": [-0.37, 4.4, 5.8, 6.9], "r²SCAN+rVV10": [-0.33, 0.83, 3.8, 5.4, 6.5], "optB88-vdW": [-0.22, 4.4, 5.9, 6.9], "RPBE": [-0.05, 0.65, 5.7, 6.9, 7.8], "log10_prefactor": 12.6}, {"step": "WF6* → WF6(g)", "rev-vdW-DF2": [1.14, 1.14, 3.7, 5.6, 7.0], "r²SCAN+rVV10": [1.62, 1.62, -1.5, 1.4, 3.4], "optB88-vdW": [1.32, 1.32, 1.8, 4.1, 5.7], "RPBE": [0.17, 0.17, 13.0, 13.1, 13.1], "log10_prefactor": 15.7}], "CH3CH2OH*": [{"step": "CH3CH2OH* → CH3CH2O* + H*", "rev-vdW-DF2": [-1.52, 0.31, 10.9, 11.2, 11.4], "r²SCAN+rVV10": [-1.72, 0.31, 11.0, 11.3, 11.5], "optB88-vdW": [-1.5, 0.36, 10.4, 10.8, 11.1], "RPBE": [-1.25, 0.45, 9.4, 10.0, 10.4], "bonds_at_the_saddle": "O–H 1.20 Å", "log10_prefactor": 13.9}, {"step": "CH3CH2OH* + F* → CH3CH2O* + HF*", "values": "as above"}, {"step": "CH3CH2OH* → CH3CH2OH(g)", "rev-vdW-DF2": [0.97, 0.97, 6.6, 8.3, 9.4], "r²SCAN+rVV10": [1.13, 1.13, 4.9, 6.8, 8.1], "optB88-vdW": [1.01, 1.01, 6.2, 7.9, 9.1], "RPBE": [0.27, 0.27, 13.0, 13.1, 13.1], "log10_prefactor": 16.8}]}, "the_precursor_alone": {"about": "One dose and purge of the precursor on the clean face at 400 °C, in rev-vdW-DF2's simulation.", "gases_given_off_less_taken_up_per_nm2": {"WF6(g)": -2.4, "WF5(g)": 0.21}, "left_on_each_nm2": {"F*": 13}, "doubt": "For its gases to leave at 400 °C, the model's crowding has to weaken their binding: WF5's by at least 1.1 eV. On a real face they may stay, or react in another way.", "one_of_its_routes": "WF6(g) → W(s) + 6 F*", "steps": [{"step": "WF6(g) → WF6*", "values": "as above"}, {"step": "WF6* → WF5* + F*", "values": "as above"}, {"step": "WF5* → WF4* + F*", "values": "as above"}, {"step": "WF4* → WF3* + F*", "values": "as above"}, {"step": "WF3* → WF2* + F*", "values": "as above"}, {"step": "WF2* → WF* + F*", "values": "as above"}, {"step": "WF* → W* + F*", "values": "as above"}, {"step": "W* → W(s)", "values": "as above"}]}, "by_thermodynamics": {"about": "Each reactant's most favourable overall reaction by itself or with the film, whatever its rate, among the calculated solids and this network's gases, by rev-vdW-DF2's free energy at 300 °C.", "WF6": "none", "CH3CH2OH": {"reaction": "2.362 W(s) + CH3CH2OH(g) → 0.02128 W17O47(s) + 2 WC(s) + 3 H2(g)", "electronic energy, and free energy at 200, 300 and 400 °C with each gas at 1 bar, in eV": {"rev-vdW-DF2": [-1.23, -2.7, -2.87, -3.05], "r²SCAN+rVV10": [-1.01, -2.49, -2.66, -2.83], "optB88-vdW": [-1.32, -2.79, -2.96, -3.14], "RPBE": [-0.2, -1.67, -1.84, -2.02]}, "agreement": "The functionals agree on the sign at 300 °C, where they differ by up to 1.12 eV, or 43% of its mean size."}}, "decomposition_in_the_gas": {"method": "Single points in Gaussian bases in our DFT code, on PBE0-D3(BJ) structures, for the single steps that a search with the learned potential OrbMol-v2 found likeliest. Saddles have transition-state theory's rates, and bonds that break without one a ceiling, from rejoining at every collision. The rates are for 10 Pa of the vapour in 100 Pa of N2, and are forward ones alone, so less is lost where the products rejoin. Surfaces, chains and routes of several steps aren't counted, and can be far faster. Against 5 measured rates of silanes' and aluminium alkyls' eliminations at high pressure, the rates were off by a mean factor of 18.1 in ωB97M-V, 19.8 in PBE0-D3(BJ) and 86.0 in r²SCAN-D4. As free-energy barriers, in ωB97M-V, 8 differences between them of over 0.2 eV (0.68 on average) were 29% off, and 100% had the right sign. So ωB97M-V missed our pass mark (tenfold, with differences under 50% off and 85% right in sign). No transition metal's rate was checked, nor the slowing at low pressure. These rates aren't in the simulation.", "WF6": {"fastest_at_400_°C": "WF6 → WF5 + F", "log10 of a ceiling on the calculated channels' forward rate per second at 200, 300 and 400 °C": {"ωB97M-V": [-33.5, -24.4, -18.0], "PBE0-D3(BJ)": [-33.9, -24.7, -18.2], "r²SCAN-D4": [-38.8, -28.7, -21.6], "ωB97M(2)": [-34.9, -25.5, -18.9], "CCSD(T)": [-35.2, -25.7, -19.1]}}, "CH3CH2OH": {"fastest_at_400_°C": "CH3CH2OH → C2H4 + H2O", "log10 of the calculated channels' forward rate per second at 200, 300 and 400 °C": {"ωB97M-V": [-16.4, -11.2, -7.5], "PBE0-D3(BJ)": [-16.1, -10.9, -7.2], "r²SCAN-D4": [-14.7, -9.7, -6.2], "ωB97M(2)": [-16.9, -11.6, -7.8], "CCSD(T)": [-17.1, -11.8, -7.9]}}}}, "simulated_growth": {"about": "Simulated every 25 °C. Growth is the metal's atoms a nm² in the last cycle, and counts from 0.15. It's unlimited, as in chemical vapour deposition, if it's over 30 or if a dose of the precursor by itself still deposits over a quarter as much after 200 to 1,900 s of it, on the shared steps, which lack any traps or routes that this cycle's add. That deposit may then still be changing, by tenfold or more. What one reactant deposits otherwise is named at about that share, and etching is a net loss of the metal. Such rates assume an endless supply of gas. Self-limited growth needn't be saturated, since the cycle may clear the residues that stop a reactant by itself. A window is where growth is self-limited, the metal's share of the deposit is within 9 at.% of the film's, the precursor doesn't go on depositing with its residues, and no foreign solid is named. One is named only if it's favoured at the end of every dose (in unlimited growth, of the precursor's), among the elements and the incomplete set of compounds, nearly all binary, that were calculated. The face also has to hold over one atom a nm² of each of its foreign elements, even if only in whole ligands, so a solid may be favoured within a window too. Of several, the one that gains most for each of its atoms is named, though another may be more stable. All four functionals put every checked deposition from a halide, a carbonyl or RuO4 too far uphill, by about half of its enthalpy's mean size, so a lack of growth, or etching, may be false even where they agree.", "rev-vdW-DF2": {"outcomes": {"50 to 250 °C": "no growth of W, with solid WC favoured", "275 to 650 °C": "no growth of W, with solid C favoured"}, "°C": [100, 150, 200, 250, 300, 350, 400], "W in a cycle": [0, 0, 0, 0, 0, 0, 0], "W from the precursor alone": [0, 0, 0, 0.028, 0.01, 0, 0], "at_400_°C_where_the_cycles_give_no_growth": {"left_on_each_nm2": {"C2*": 5.3, "O*": 3.3}}}, "r²SCAN+rVV10": {"outcomes": {"50 to 250 °C": "no growth of W, with solid WC favoured", "275 to 375 °C": "no growth of W, with solid C favoured", "400 °C": "no growth of W, with solid WC favoured", "425 to 650 °C": "no growth of W, with solid C favoured"}, "°C": [100, 150, 200, 250, 300, 350, 400], "W in a cycle": [0, 0, 0, 0, 0, 0, 0], "W from the precursor alone": [0, 0, 0, 0, 0.016, 0, 0], "at_400_°C_where_the_cycles_give_no_growth": {"left_on_each_nm2": {"C2*": 6.4, "F*": 0.97, "O*": 0.36}}}, "optB88-vdW": {"outcomes": {"50 to 200 °C": "no growth of W, with solid WC favoured", "225 to 650 °C": "no growth of W, with solid C favoured"}, "°C": [100, 150, 200, 250, 300, 350, 400], "W in a cycle": [0, 0, 0, 0, 0, 0, 0], "W from the precursor alone": [0, 0, 0, 0.028, 0, 0, 0], "at_400_°C_where_the_cycles_give_no_growth": {"left_on_each_nm2": {"C2*": 6.8, "O*": 0.25, "F*": 0.099}}}, "RPBE": {"outcomes": {"50 to 150 °C": "no growth of W", "175 to 575 °C": "no growth of W, with solid WC favoured", "600 to 650 °C": "no growth of W, with solid C favoured"}, "°C": [100, 150, 200, 250, 300, 350, 400], "W in a cycle": [0, 0, 0, 0, -0.01, -0.017, -0.065], "W from the precursor alone": [0, 0, 0.0093, 0.0079, -0.041, -0.28, -1.3], "still_changing_in_the_last_cycle": "325 to 600 °C", "at_400_°C_where_the_cycles_give_no_growth": {"left_on_each_nm2": {"C2*": 5.5, "F*": 0.31, "C*": 0.063}}}, "rev-vdW-DF2, if every adsorbate crowds every other": {"50 to 625 °C": "no growth of W, with solid WC favoured", "650 °C": "no growth of W, with solid C favoured"}, "rev-vdW-DF2, if a metal atom can join or leave the film with one halogen, as at a kink": {"50 to 100 °C": "no growth of W, with solid WC favoured", "125 °C": "no growth of W", "150 to 250 °C": "no growth of W, with solid WC favoured", "275 to 650 °C": "no growth of W, with solid C favoured"}}, "one_simulated_cycle": {"about": "Cycle 100 of rev-vdW-DF2's simulation at 400 °C, on each nm². Only the largest amounts are given.", "doses": [{"dose": "WF6", "gases_given_off_less_taken_up": {"WF6(g)": -0.029, "WF5(g)": 0.025, "CO(g)": 0.0061}, "left_after_its_purge": {"C2*": 5.3, "O*": 3.3}}, {"dose": "CH3CH2OH", "gases_given_off_less_taken_up": {"H2(g)": 0.095, "CH3CH2OH(g)": -0.085, "CH3CHO(g)": 0.073, "HF(g)": 0.032, "CO(g)": 0.011}, "left_after_its_purge": {"C2*": 5.3, "O*": 3.3}}], "atoms_still_piling_up_in_each_cycle": {"C": 0.0081}}, "simulated_window_up_to_400_°C": {"rev-vdW-DF2": "none", "r²SCAN+rVV10": "none", "optB88-vdW": "none", "RPBE": "none", "agreement": "No functional has one.", "rev-vdW-DF2, if every adsorbate crowds every other": "none", "rev-vdW-DF2, if a metal atom can join or leave the film with one halogen, as at a kink": "none"}}